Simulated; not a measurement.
{"property": "the formation energy and dipole of a step, from a vicinal face", "crystal": "fcc Cu", "terrace": "(100)", "step": "the step along [011]", "vicinal_face": "(11 -1 1)", "PBEsol_sizes_ang": {"terraces' width": 13.88, "step's period": 2.52, "step's height": 1.78}, "series": ["The step along [011] on Cu(100), by the terraces' width", "The step along [011] between (100) terraces, on the (11 -1 1) faces of fcc crystals, by the crystal"], "method": "Plane-wave PAW DFT in VASP 6.6.1, in r²SCAN+rVV10, PBEsol, RPBE and LDA, with the dataset Cu (made for PBE), a cutoff of 400 eV and 0.3 eV of first-order Methfessel–Paxton smearing, from which the energies are extrapolated to none. In rVV10, b is 11.95. PBEsol relaxed the atoms, keeping their symmetry, until no force passed 0.009 eV/Å, with rough real-space projectors and 24 k-points in the whole zone. Each method's energy is a single point on that structure, stretched to the method's own bulk lattice, on 112 k-points in PBEsol and as dense a mesh in the others. Each slab's energy includes a small correction for the truncation of its Ewald sum. The runs have no spin. There is no spin–orbit, zero-point or thermal term. No reconstruction was tried, though some real faces and edges have one.", "definitions": "A vicinal face is a regular staircase of terraces and steps, each one layer high. The step's energy is the face's energy less that of its terraces, for each period or length of step, so it includes the steps' interaction at this spacing. The terraces' part is read from a straight line through the energies of relaxed flat slabs of 4 to 15 layers, whose single points have 1936 k-points, at as many Cu atoms for the area projected on the terrace. That fit, and the mean that gives the terrace's work function, weight the thicker slabs more. The dipole is the fall in the work function from the flat terrace's, times the face's area for each period of step and the vacuum's permittivity, and is positive with its positive end outward. Each slab was cut from the bulk crystal with a centre of inversion, so that its two faces are alike, and no atom is held. Lengths are in Å, and atoms are listed from the outermost in. Neighbours are those within 3.03 Å as cut. An atom's move and the mean change in its distances to them are from the slab as cut. Its d centre is the mean energy of its filled d states, relative to the Fermi level.", "known_errors": "This method missed our check against 13 measured step energies, some of which are free energies at high temperature. r²SCAN+rVV10's median error was 17% (PBEsol 11%, LDA 14%, RPBE 41%), within our mark of 20%, but only 61% of clearly different pairs came in the right order, where we asked for 80%. Its eight values on Cu, Ag, Pt and Pb were all within 20%, and two on TiN(100) within 31%. On Nb(110) it was five times the measured value, whose surface probably held oxygen. Its dipoles were 28% under the measured one on Cu(111), and 76% under on Pt(111). In PBEsol tests, steps' energies on Cu(111), Cu(100), Ru(0001), Mo(110) and Ir(111) stayed within ±1.5% in slabs 16 to 24 Å thick. Al's were up to 17% higher at 18 Å than at 24 Å with a denser k-mesh and wider smearing, and their dipoles were up to 3.5 times as large, or of the other sign. From 24 to 36 Å, four of Al's then stayed within ±3%, though their dipoles still moved by 10 to 28%. One on Ir(110) varied by ±9% from 18 to 30 Å, one on Pb(100) by ±10% from 18 to 24 Å, and one on Pb(111) by ±13% from 18 to 36 Å. On wide terraces of Cu and Ag, a k-mesh 1.7 times as dense each way moved them by 1 to 3%. Relaxing in each method moved those on Cu, Ru, Mo and TiN(100) by at most 0.5%. None of 13 steps found a lower structure when shaken in a cell twice as long.", "step_energy_meV_per_period": {"r²SCAN+rVV10": 179, "PBEsol": 163, "RPBE": 120, "LDA": 172}, "step_energy_meV_per_ang": {"r²SCAN+rVV10": 70.9, "PBEsol": 64.8, "RPBE": 46.3, "LDA": 69.1}, "agreement": "The methods agree on its sign, and their range is 37% of their mean.", "changes_in_PBEsol's_energy_per_period_in_numerical_checks": {"a slab about 13 Å thick in place of 18": "+7 meV (4%)", "a k-mesh about 1.25 times as coarse each way": "+9 meV (6%)", "the two flat slabs of the nearest thicknesses in place of the line through all": "+2 meV (1%)"}, "vicinal_face's_surface_energy_J_per_m2": {"r²SCAN+rVV10": 2.059, "PBEsol": 1.848, "RPBE": 1.266, "LDA": 2.035}, "vicinal_face's_work_function_eV": {"r²SCAN+rVV10": 4.57, "PBEsol": 4.6, "RPBE": 4.28, "LDA": 4.86}, "step_dipole_debye_per_period": {"r²SCAN+rVV10": 0.038, "PBEsol": 0.036, "RPBE": 0.032, "LDA": 0.033}, "change_in_PBEsol's_dipole_on_the_thinner_slab": "-0.001 debye (1%)", "in_PBEsol": {"missing_neighbours_per_period_beyond_the_terraces'": 1.0, "estimate_from_the_terrace's_energy_and_square_roots_of_neighbour_counts_meV_per_period": 186, "fall_in_the_step's_energy_by_relaxation_meV_per_period": 33, "slab": {"face": "(11 -1 1)", "atoms": {"Cu": 55}, "thickness_in_the_terrace's_layers": 10.0, "cell_ang": [[2.524, 0.0, 0.0], [1.262, 13.996, 0.0], [0.0, 0.0, 29.4]], "upper_face's_atoms_that_lack_neighbours": ["Cu at 2.52 11.56 23.27; 7 neighbours; moved by +0.00 -0.05 -0.12; bonds -1.8%; d centre -2.41 eV", "Cu at 2.52 9.09 22.99; 8 neighbours; moved by +0.00 -0.02 -0.08; bonds -1.0%; d centre -2.46 eV", "Cu at 2.52 6.60 22.68; 8 neighbours; moved by +0.00 +0.00 -0.07; bonds -0.9%; d centre -2.46 eV", "Cu at 2.52 4.11 22.37; 8 neighbours; moved by +0.00 +0.02 -0.06; bonds -0.9%; d centre -2.46 eV", "Cu at 2.52 1.62 22.07; 8 neighbours; moved by +0.00 +0.03 -0.03; bonds -0.9%; d centre -2.45 eV", "Cu at 1.26 13.13 21.84; 10 neighbours; moved by +0.00 +0.04 +0.06; bonds +0.0%; d centre -2.66 eV"]}}, "terrace's_surface_energy_J_per_m2": {"r²SCAN+rVV10": 1.994, "PBEsol": 1.789, "RPBE": 1.225, "LDA": 1.971}, "terrace's_work_function_eV": {"r²SCAN+rVV10": 4.61, "PBEsol": 4.64, "RPBE": 4.31, "LDA": 4.9}, "bulk_lattices_ang": {"r²SCAN+rVV10": {"a": 3.571}, "PBEsol": {"a": 3.57}, "RPBE": {"a": 3.677}, "LDA": {"a": 3.528}}, "run_times": ["r²SCAN+rVV10 fit of a bulk lattice, in VASP (1 atoms): 269 s on 16 vCPUs (AMD EPYC).", "PBEsol fit of a bulk lattice, in VASP (1 atoms): 50 s on 16 vCPUs (AMD EPYC).", "RPBE fit of a bulk lattice, in VASP (1 atoms): 55 s on 16 vCPUs (AMD EPYC).", "LDA fit of a bulk lattice, in VASP (1 atoms): 34 s on 16 vCPUs (AMD EPYC).", "PBEsol relaxation of a slab, in VASP, 2 runs (40 to 55 atoms): 592 to 764 s each on 32 vCPUs (AMD EPYC, Intel Xeon).", "r²SCAN+rVV10 single point of a slab, in VASP (55 atoms): 4,528 s on 32 vCPUs (AMD EPYC).", "PBEsol relaxation of a slab, in VASP, 12 runs (4 to 15 atoms): 52 to 843 s each on 16 vCPUs (AMD EPYC).", "r²SCAN+rVV10 single point of a slab, in VASP, 13 runs (4 to 15 atoms): 203 to 3,147 s each on 16 vCPUs (AMD EPYC).", "PBEsol single point of a slab, in VASP, 3 runs (40 to 55 atoms): 820 to 1,907 s each on 32 vCPUs (AMD EPYC).", "PBEsol single point of a slab, in VASP, 12 runs (4 to 15 atoms): 69 to 929 s each on 16 vCPUs (AMD EPYC).", "RPBE single point of a slab, in VASP (55 atoms): 1,697 s on 32 vCPUs (Intel Xeon).", "RPBE single point of a slab, in VASP, 12 runs (4 to 15 atoms): 66 to 884 s each on 16 vCPUs (AMD EPYC).", "LDA single point of a slab, in VASP (55 atoms): 1,177 s on 32 vCPUs (Intel Xeon).", "LDA single point of a slab, in VASP, 12 runs (4 to 15 atoms): 57 to 1,353 s each on 16 vCPUs (AMD EPYC)."]}